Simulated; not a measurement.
{"formula": "Zr3CoRu2", "space_group": "P4/mmm", "property": "pair of antisites", "of": {"defect": "Co and Ru on each other's sites", "charge": 0}, "method": {"name": "r²SCAN supercell, relaxed in a fixed cell", "program": "dft", "known_error": "It wasn't checked against measurement; in our tests larger cells changed it by up to 0.52 eV, and may change it by more where the two atoms aren't neighbours or leave their sites."}, "notes": ["Two nearby atoms of unlike elements, from among Co, Ru and Zr, were exchanged in a ferromagnetic supercell of 54 atoms that repeats every 9.7 Å, and all atoms were relaxed in the fixed cell.", "An element's sites are numbered in the order in which the structure lists them.", "The remaining notes are on the crystal's structure and ground state.", "r²SCAN puts the magnetic metals Cr, Fe and Co too low in energy beside many of their compounds, so one that has been made can seem unstable, most of all where that element is among its competing phases.", "r²SCAN can give a metal moments that are too large, or that the real one lacks, and can choose the wrong order."], "values": {"energy_to_exchange_two_nearby_atoms_eV": 0.05}, "structure": {"cell": {"a": 3.239, "c": 9.767}, "sites": [["Zr", "1a", 0, 0, 0], ["Zr", "2g", 0, 0, 0.3362], ["Co", "1d", 0.5, 0.5, 0.5], ["Ru", "2h", 0.5, 0.5, 0.1673]], "relaxed_in": "r²SCAN", "starting_structure": "a calculated one from the Alexandria database"}, "ground_state": {"method": "r²SCAN", "program": "dft", "energy_above_hull_meV_per_atom": 9, "magnetic_order": "ferromagnetic"}, "notes_on_the_results": {"notes": ["The cheapest pair is Co–Ru (3.25 Å), whose exchange takes 0.05 eV.", "The mean distance to the atoms that were nearest to each site goes from 2.79 to 2.81 Å with Ru on Co's site (8 Zr) and from 2.82 to 2.81 Å with Co on Ru's site (8 Zr).", "The exchanged atoms' moments: Co +1.6 μB, against +1.6 on its own site. Each is counted in a sphere whose size follows the atom's shortest bond, so part of a change can come from that. It changes the crystal's net moment by −0.09 μB.", "A learned potential (PET-OMat) gave DFT its first guess, and found no other low minimum by pushing the atoms around this pair, leaving aside any in which it goes back. Further pairs were relaxed only with that potential, which puts Co–Zr2 (2.79 Å), Ru–Zr2 (2.82 Å), Ru–Zr1 (2.81 Å) and Co–Zr1 (5.39 Å) higher, though it can misrank them."]}, "run_times": {"this_property": ["The learned potential PET-OMat, relaxations of a supercell with an antisite pair (54 atoms, 5 defect positions): 27 s on 16 vCPUs (AMD EPYC).", "r²SCAN relaxation in a fixed cell, 2 runs (54 atoms, 3×3×3 k-mesh, spin-polarised, 4 steps): 71 to 83 s each on 16 vCPUs (Intel Xeon).", "r²SCAN single point, 4 runs (54 atoms, spin-polarised): from 55 s (3×3×3 k-mesh) to 5.1 min (150 k-points) on 16 vCPUs (Intel Xeon), summing to 8.1 min.", "r²SCAN single point, 2 runs (6 atoms, spin-polarised): 13 s (243 k-points) and 63 s (1,350 k-points) on 4 vCPUs (Intel Xeon).", "Together these used 3.1 vCPU-hours.", "Its runs, timed or not, include those on the perfect crystal."]}}